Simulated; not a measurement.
{"formula": "YF3", "space_group": "P6_3/mmc", "property": "effective masses", "method": {"name": "r²SCAN without spin–orbit coupling or phonons, as the bare bands' conductivity masses, averaged over each edge's carriers at 300 K", "program": "The DFT code and BoltzTraP2 26.3.1"}, "notes": ["A carrier's mass is the harmonic mean over directions.", "The distance to the next band is the least at one k-point, among the states within 0.1 eV of the edge.", "The remaining notes are on the crystal's structure and ground state.", "The gap of a halide in r²SCAN is typically 25 to 35% too narrow, by our tests."], "caution": "Some of these results are doubtful; see the notes after them.", "values": {"electron_mass_mₑ": 3.2, "electron_masses_by_direction_mₑ": {"in the ab plane": 3.5, "along c": 2.6}, "electron_density_of_states_mass_mₑ": 6.1, "effective_density_of_conduction_states_at_300_K_per_cm3": 3.7e+20, "conduction_bottom_at": "Γ", "distance_to_the_next_conduction_band_eV": 0.0, "hole_mass_mₑ": 2.7, "hole_masses_by_direction_mₑ": {"in the ab plane": 2.5, "along c": 3.3}, "hole_density_of_states_mass_mₑ": 4.1, "effective_density_of_valence_states_at_300_K_per_cm3": 2.1e+20, "valence_top_at": "K", "distance_to_the_next_valence_band_eV": 0.18}, "structure": {"cell": {"a": 3.921, "c": 6.934}, "sites": [["Y", "2c", "1/3", "2/3", 0.25], ["F", "2b", 0, 0, 0.25], ["F", "4f", "1/3", "2/3", 0.5772]], "relaxed_in": "r²SCAN", "starting_structure": "a calculated one from the Open Quantum Materials Database"}, "ground_state": {"method": "r²SCAN", "program": "dft", "energy_above_hull_meV_per_atom": 67, "magnetic_order": "none"}, "notes_on_the_results": {"notes": ["Two bands meet at the conduction bottom, to within 5 meV.", "The remaining notes are on the crystal's structure and ground state.", "The crystal lies 67 meV per atom above another structure of this formula, a measured one (COD 4124705) in space group Pnma."], "on_the_method": {"known_error": "We have no test on bands as narrow as its electrons', whose masses depend strongly on the functional, and whose real carriers often hop as small polarons, while in our tests the holes' masses of nine semiconductors were 13% off HSE06's."}}, "run_times": {"this_property": ["r²SCAN single point with band energies, 5 runs (8 atoms, 144 k-points): from 8 s (bands at 64 k-points) to 14 s (bands at 320 k-points) on 4 vCPUs (AMD EPYC), summing to 54 s.", "BoltzTraP2, band interpolation and Boltzmann transport (8 atoms, 8 bands, 434 irreducible k-points): 13 s on 4 vCPUs (AMD EPYC).", "Together these used 4.5 vCPU-minutes."]}}